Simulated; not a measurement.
{"formula": "Pt(NH3)2Cl2", "space_group": "P-1", "property": "refractive index and optical absorption", "method": {"name": "r²SCAN+rVV10 by independent particles, moved to HSE06's gap, without excitons, local fields, phonons or spin–orbit coupling", "program": "dft", "known_error": "In our tests on three crystals of molecules or rare-gas atoms the refractive index was 6 to 9% too high, partly because their relaxed cells are denser than the measured ones."}, "notes": ["If p, d or f levels of Pt form a band edge, spin–orbit coupling mixes them, which can brighten a weak or forbidden transition, though not one that parity forbids, and can shrink the spread between polarisations.", "If this gap lies between the filled and the empty d levels of Pt, excitations within that shell can absorb light far below it.", "The onsets rest on HSE06's gap, which is too narrow in such crystals, and leave out excitons, which lower a real edge and so take back much of that error, or reverse it. In our two tests, that gap lay 0.3 and 0.4 eV above the measured edge of absorption.", "Coordinates of k are in the reciprocal axes of the conventional cell."], "caution": "Some of these results are doubtful; see the notes after them.", "values": {"refractive_index_at_long_wavelengths": 1.86, "electronic_permittivity": 3.46, "refractive_index_at_589_nm": 1.9, "refractive_index_at_589_nm_by_polarisation": {"at 42° from c": 1.87, "at 28° from a": 1.9, "at 14° from b": 1.93}, "birefringence_at_long_wavelengths": 0.056, "birefringence_at_589_nm": 0.055, "abbe_number": 31, "onset_of_direct_absorption_at_1_per_μm_eV": 4.58, "onset_above_band_gap_eV": 1.41, "onset_of_direct_absorption_at_10_per_μm_eV": 5.08, "direct_absorption_at_589_nm_per_μm": 0, "efficiency_of_an_ideal_solar_cell_0.5_μm_thick_by_direct_absorption_percent": 0.2}, "measured": ["Measured: refractive index 1.812 (single crystal, greatest principal value, isomer with NH3 trans to Cl).", "Measured: refractive index 1.79 (single crystal, middle principal value, isomer with NH3 trans to Cl).", "Measured: refractive index 1.745 (single crystal, least principal value, isomer with NH3 trans to Cl)."], "structure": {"cell": {"a": 6.207, "b": 6.444, "c": 6.675, "alpha": 69.31, "beta": 83.55, "gamma": 87.45}, "sites": [["Pt", "2i", 0.0292, -0.009, 0.2477], ["N", "2i", 0.1326, 0.2966, 0.6977], ["N", "2i", 0.2553, 0.8347, 0.7842], ["H", "2i", 0.0264, 0.4163, 0.7161], ["H", "2i", 0.2118, 0.3539, 0.546], ["H", "2i", 0.2376, 0.6839, 0.9053], ["H", "2i", 0.2433, 0.2758, 0.8053], ["H", "2i", 0.305, 0.8074, 0.6439], ["H", "2i", 0.3793, 0.9138, 0.8158], ["Cl", "2i", 0.2136, 0.318, 0.184], ["Cl", "2i", 0.3503, 0.787, 0.2958]], "relaxed_in": "r²SCAN+rVV10", "starting_structure": "a calculated one from the Materials Cloud three-dimensional crystals database, as copied in the data set Massive Atomic Diversity"}, "ground_state": {"method": "r²SCAN+rVV10", "program": "dft", "energy_above_hull_meV_per_atom": 44, "magnetic_order": "none"}, "notes_on_the_results": {"notes": ["Every transition is moved up by 1.21 eV, which makes the least direct gap 3.18 eV, as in HSE06. That is also its band gap, to within 0.02 eV.", "The transition across r²SCAN+rVV10's least direct gap, at the zone-boundary point k = (0.5, 0.5, 0), is weak: its Kane energy 2|p|²/m is 0.02 eV, as a mean over polarisations. The first transition at that point whose mean Kane energy is 1 eV or more lies 2.15 eV higher.", "Direct absorption that is under 1 per μm, but can still matter in a thick piece, begins at the least direct gap of 3.18 eV.", "Some polarisation reaches 1 per μm at 4.54 eV, and at 4.67 eV all of them do, a spread of 0.13 eV. The first polarisation lies at 33° from b and the last at 19° from a, 89° apart.", "Up to 10 eV, the mean ε₂, smoothed by 0.1 eV, has peaks of 3.5 at 5.3 eV, 1.5 at 6.4 eV and 6.1 at 7.5 eV.", "Sunlight (AM1.5G) offers 1.1 mA/cm² above the band gap of 3.17 eV, of which a film 500 nm thick on a mirror, with no reflection at its front, absorbs 0.1. With only the radiative loss of a perfect absorber with that gap, a film's efficiency would be 0.2%.", "Spin–orbit coupling, which is left out, narrows the least direct gap by 0.08 eV, and may move the onsets by as much.", "The remaining notes are on the crystal's structure and ground state.", "In our tests on crystals of molecules, so narrow a gap in r²SCAN+rVV10 was typically 25 to 40% narrower than HSE06's."]}, "run_times": {"this_property": ["HSE06 single point with band energies (22 atoms, 36 k-points, bands at 5 k-points): 19 s on 16 vCPUs (AMD EPYC).", "r²SCAN+rVV10 single point with independent-particle optics (22 atoms, 80 k-points, 116 bands, k·p interpolation between the k-points): 26 s on 16 vCPUs (AMD EPYC).", "r²SCAN+rVV10 single point with independent-particle optics (22 atoms, 80 k-points, 1 k-point for the optics, 40 empty bands): 14 s on 16 vCPUs (AMD EPYC).", "Together these used 16 vCPU-minutes."]}}